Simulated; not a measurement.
{"formula": "Y6Fe2Pd", "space_group": "Immm", "property": "electric field gradients and quadrupole couplings", "method": {"name": "r²SCAN", "program": "our DFT code", "known_error": "In our tests on 74 crystals, none a known magnet or with a U, 83 quadrupole couplings lay typically 10% from the measured ones, but small ones can be far off, and in four salts with nearly degenerate d orbitals Fe's Mössbauer splittings were mostly 1.6 to 3 times too large."}, "notes": ["The gradients are for atoms at rest. Vzz is the tensor's principal value of largest size. A coupling is the size of eQVzz/h, for the isotope's tabulated quadrupole moment Q (Stone, IAEA, INDC(NDS)-0833, 2021). A site's number counts its element's sites in the structure's order.", "The gradients are those of the magnetic state, whose order, uneven filling of the orbitals or slight distortion can give a site a gradient or an asymmetry that the structure's symmetry forbids. Where it makes a site's atoms differ, the largest is given. An NQR line leaves out the hyperfine field of that order, which would split it.", "The remaining notes are on the crystal's structure and ground state.", "r²SCAN puts the magnetic metals Cr, Fe and Co too low in energy beside many of their compounds, so one that has been made can seem unstable, most of all where that element is among its competing phases.", "r²SCAN can give a metal moments that are too large, or that the real one lacks, and can choose the wrong order."], "caution": "Some of these results are doubtful; see the notes after them.", "structure": {"cell": {"a": 9.402, "b": 9.768, "c": 9.796}, "sites": [["Y", "8l", 0, 0.1972, 0.1824], ["Y", "8m", 0.3086, 0, 0.2534], ["Y", "8n", 0.32, 0.2622, 0], ["Fe", "4e", 0.1257, 0, 0], ["Fe", "4i", 0, 0, 0.3905], ["Pd", "2b", 0, 0.5, 0.5], ["Pd", "2d", 0.5, 0, 0.5]], "relaxed_in": "r²SCAN", "starting_structure": "a calculated one from the Alexandria database"}, "values": {"sites": {"Y1": {"Vzz_1e21_V_per_m2": 1.72, "asymmetry": 0.66}, "Y2": {"Vzz_1e21_V_per_m2": 5.16, "asymmetry": 0.62}, "Y3": {"Vzz_1e21_V_per_m2": -4.85, "asymmetry": 0.25}, "Fe1": {"Vzz_1e21_V_per_m2": -3.09, "asymmetry": 0.25}, "Fe2": {"Vzz_1e21_V_per_m2": -1.42, "asymmetry": 0.71}, "Pd1": {"Vzz_1e21_V_per_m2": -2.16, "asymmetry": 0.07, "Vzz_axis": "along b", "isotope": "105Pd", "quadrupole_coupling_size_MHz": 34.4, "highest_NQR_line_MHz": 10.3}, "Pd2": {"Vzz_1e21_V_per_m2": -11.0, "asymmetry": 0.17, "Vzz_axis": "along b", "isotope": "105Pd", "quadrupole_coupling_size_MHz": 176, "highest_NQR_line_MHz": 52.4}}}, "ground_state": {"method": "r²SCAN", "program": "our DFT code", "energy_above_hull_meV_per_atom": 94, "magnetic_order": "antiferromagnetic"}, "notes_on_the_results": {"notes": ["By Löwdin's projections, Pd1's d orbitals hold 9.27 electrons, and dxy + dx²−y² − (dxz + dyz)/2 − dz² is +0.01, with z along the axis of Vzz; Pd2's d orbitals hold 9.32 electrons, and dxy + dx²−y² − (dxz + dyz)/2 − dz² is −0.02, with z along the axis of Vzz. These counts move charge from anions to cations, so they compare only between sites with like neighbours, and to about 0.03 electron. A positive imbalance makes Vzz more positive, but uneven p orbitals, which aren't counted, often outweigh it.", "The gradient at Pd1 and Pd2 is what is left of large parts that cancel. In our repeats of gradients over 0.3 × 10²¹ V/m² that passed our other checks, our DFT code's and VASP's sizes differed by over a quarter at 3 of 36 sites of Pd and 12 of 55 of Pt.", "At Y1, Y2, Y3, Fe1 and Fe2, a coarser mesh of k-points may change the gradient by up to a quarter, or by 0.04 × 10²¹ V/m² where it is small."]}, "run_times": {"this_property": ["Our DFT code, r²SCAN single point with electric field gradients, 2 runs (36 atoms, spin-polarised): 2.0 min (108 k-points) and 2.2 min (54 k-points) on 16 vCPUs.", "Our DFT code, r²SCAN single point (36 atoms, 96 k-points, spin-polarised): 1.8 min on 16 vCPUs (AMD EPYC).", "Together these used 96 vCPU-minutes."]}}